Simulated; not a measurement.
{"formula": "Pb2NiPaS5", "space_group": "Cmc2_1", "property": "orbital make-up of the electronic states", "method": {"name": "r²SCAN, with Löwdin's projections of the states", "program": "our DFT code", "known_error": "In our tests on 61 crystals, our DFT code and VASP agreed within 0.05 eV on a centre and 1 point on a share nine times in ten, but another choice of orbitals often changes a share by 10 to 60% of itself, and typically moves a centre by 0.1 eV, or by 0.3 for an early metal's d and 0.7 for a metal's p."}, "notes": ["Our DFT code projects the states on free atoms' orbitals, made orthogonal by Löwdin's method, and our own script averages over energy, so counts and shares are approximate.", "A shell's centre is the mean energy of the middle 80% of its filled states, over all its element's atoms, and its marks are the means around their 10% and 90% points. Its count includes its share of the bonds, so a formally empty shell has one too.", "Energies are from the valence-band top, and states are counted down to −12 eV, or −17 for Pb 6s, Pb 6p, Pa 6d and S 3p. A shell may have gaps between its marks, so its centre is a mean and needn't be a level. Weight in a distant band can pull a mark far out, and the centre too.", "In reality the 5f states of Pa are much changed by spin–orbit coupling and by correlation, which are left out, so their figures are only a rough guide.", "The shares of the highest filled and the lowest empty state are means over any states that are degenerate with them. Those within 0.3 eV can differ, since a flatter band nearby can outweigh that state.", "The rest of the states lies in shells that aren't named, such as most elements' outer s, or in no orbital, as between the atoms. Most metals' empty p shells aren't projected on, so their neighbours' counts and shares take in part of that weight.", "The d shell of Pa is wide enough to take in part of the neighbours' states, so its weight in the filled states can be too high.", "These states are calculated without spin–orbit coupling, which would split Pb 6p.", "The remaining notes are on the crystal's structure and ground state.", "Few compounds of Pa have been made, so a missing competing phase is likelier than usual.", "r²SCAN's large moments can open a gap in a chalcogenide or pnictide of Fe, Co or Ni that is really a metal, as FeSe is, though a real gap may also be over twice as wide.", "r²SCAN can choose the wrong magnetic order, or give one to a crystal that really has none."], "caution": "The crystal's structure or ground state is in some doubt; see the notes after the results.", "values": {"filled_shells": {"Pb 6s": {"electrons_per_atom": 1.9, "centre_eV": -7.69, "lower_mark_eV": -9.9, "upper_mark_eV": -2.4}, "Pb 6p": {"electrons_per_atom": 1.4, "centre_eV": null, "lower_mark_eV": null, "upper_mark_eV": -1.5}, "Ni 3d": {"electrons_per_atom": 8.7, "centre_eV": -1.8, "lower_mark_eV": -4.0, "upper_mark_eV": -0.4}, "Pa 6d": {"electrons_per_atom": 2.8, "centre_eV": null, "lower_mark_eV": null, "upper_mark_eV": -1.9}, "Pa 5f": {"electrons_per_atom": 1.7, "centre_eV": -2.05, "lower_mark_eV": -3.8, "upper_mark_eV": -0.5}, "S 3p": {"electrons_per_atom": 4.5, "centre_eV": -3.2, "lower_mark_eV": -5.1, "upper_mark_eV": -1.4}}, "shares_within_0.3_eV_of_the_valence_band_top_percent": {"Ni 3d": 61, "S 3p": 19, "Pa 5f": 9, "Pb 6p": 4, "Pa 6d": 3, "the rest": 3}, "shares_within_0.3_eV_of_the_conduction_band_bottom_percent": {"Pa 5f": 61, "Ni 3d": 21, "S 3p": 7, "Pa 6d": 4, "Pb 6p": 3, "the rest": 3}, "shares_of_the_highest_filled_state_percent": {"Ni 3d": 62, "S 3p": 21, "Pa 5f": 9, "Pa 6d": 2, "Pb 6p": 2, "the rest": 3}, "shares_of_the_lowest_empty_state_percent": {"Pa 5f": 42, "Ni 3d": 37, "S 3p": 8, "Pb 6p": 5, "Pa 6d": 2, "the rest": 6}}, "structure": {"cell": {"a": 4.022, "b": 17.026, "c": 12.48}, "sites": [["Pb", "4a", 0, 0.0877, 0], ["Pb", "4a", 0, 0.1165, 0.3308], ["Ni", "4a", 0, 0.4363, 0.2314], ["Pa", "4a", 0, 0.1945, 0.65], ["S", "4a", 0, 0.0379, 0.6519], ["S", "4a", 0, 0.2977, 0.009], ["S", "4a", 0, 0.3075, 0.289], ["S", "4a", 0, 0.3505, 0.6636], ["S", "4a", 0, 0.5, 0.8903]], "relaxed_in": "r²SCAN", "starting_structure": "a calculated one from the Alexandria database"}, "ground_state": {"method": "r²SCAN", "program": "our DFT code", "energy_above_hull_meV_per_atom": 20, "magnetic_order": "antiferromagnetic"}, "notes_on_the_results": {"notes": ["Part of Pb 6p lies far down, among the s bands, which pull its lower mark down to −13.0 eV, and can pull its centre too, which comes out at −4.69 eV, so neither is given as a value.", "Part of Pa 6d lies far down, among the s bands, which pull its lower mark down to −13.2 eV, and can pull its centre too, which comes out at −5.31 eV, so neither is given as a value.", "The remaining notes are on the crystal's structure and ground state.", "The ground state's band edges weren't searched for again with spin–orbit coupling, so its gap with that may be too wide."]}, "run_times": {"this_property": ["Our DFT code, r²SCAN single point with density of states (36 atoms, 4×4×4 k-mesh, 448-point k-mesh for the density of states, spin-polarised): 46 min on 16 vCPUs (Intel Xeon)."]}}